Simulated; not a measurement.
{"fragment": "HCOOH", "formula": "CH2O2", "covered_by": "Cl*, 9 in the cell, or 8.0 a nm²", "face": "Mo(110)", "about": "Part of a network of reactions for the thermal atomic layer deposition of Mo on itself. The slab was cut from the crystal at rev-vdW-DF2's lattice (a = 3.149 Å), and is 6.7 Å thick, with its lowest 50% of atoms held. In rev-vdW-DF2's tests of this slab with Cl, CO and an adatom, a finer k-mesh than the energies' moved an energy of adsorption by up to 0.03 eV (1.5%), a wider cell (where the site was the same) by 0.02 eV (0.8%), and more held layers by 0.02 eV (0.9%), where the percentages are of those energies' mean size. ", "method": "Plane-wave PAW DFT in our DFT code. rev-vdW-DF2 made the structures and vibrations, from starts that learned potentials proposed, and r²SCAN+rVV10, optB88-vdW and RPBE are single points on those structures. optB88-vdW is close kin to rev-vdW-DF2, so their agreement shows little. RPBE has no dispersion, so it binds large fragments too weakly, to the slab and to each other. A star marks what is adsorbed. Energies are electronic, with no zero-point energy unless they say so. PET-MAD ran with D3 dispersion. The slab is Mo64, with its lowest 32 atoms held, in a cell of 1.12 nm² by 25 Å, with a dipole correction. Its k-mesh is 2×2 shifted for structures and 3×3 for energies, which are extrapolated from a Gaussian smearing of 0.2 eV. Each energy had a search for lower electronic states. rev-vdW-DF2's also tested for a magnet, and the other methods have spin only where it found one. In a bond or a structure the slab's atoms are marked (s) and the layer's (l), and z is from the slab's highest atom under the layer alone. Atoms count as bonded within 1.22 times the sum of their covalent radii plus 0.1 Å, and hollows of different stacking aren't told apart. Wavenumbers are with the slab held still, so by the reduced mass the stretch of a bond to one of its atoms is too low, by up to about half where that atom is much the lighter. The layer is held still too, so the stretch of a heavy atom's bond to one of its light atoms can be several times too low. The layer's copies are spectators, and whatever the equation names is added to them. Every structure has that same count, which stay whole on the slab but are arranged anew, and its energy is taken against the layer alone, as its own search arranged it, which needn't be the lowest way. What is added can squeeze the spectators into the rest of a small cell, which can cost more than on a wide face at this coverage. Only a metal atom that is added, bare or in a complex, may bond to spectators, and not if one of its ligands is their like. Any other bond to one counts as another species, and so as another step. Whether such a layer would form, or last at a process's temperature, isn't tested here.", "the_layer_alone_in_rev-vdW-DF2": {"copies_by_their_bonds": {"Cl to 3 Mo": 8, "Cl to 4 Mo": 1}}, "known_errors": ["Against 9 binding energies of H, O and small molecules on Ru, Rh and Ir, derived from measurements, the mean absolute error was 0.33 eV (29% of the mean size) in rev-vdW-DF2, 0.49 (43%) in r²SCAN+rVV10, 0.33 (29%) in optB88-vdW and 0.29 (25%) in RPBE. In rev-vdW-DF2, all of them were too strong. RPBE's error is mostly that of NH₃ and two alkanes, which it binds too weakly or not at all. In rev-vdW-DF2, 7 differences between them of over 0.2 eV (0.61 on average) were 25% off, and 100% had the right sign. So rev-vdW-DF2 missed our pass mark (0.2 eV and 25%, with differences under 50% off and 85% right in sign). Trends between faces are barely tested. No measured case had a halogen, a precursor or a large ligand, or was on Mo or a compound.", "That check is of clean faces. Among spectators only two values were checked, water's binding among O on Ru and CO's barrier to burning among O on Rh (with 0.44 of a layer, against the measured 0.5), and the mean absolute error was 0.18 eV (20% of the mean size) in rev-vdW-DF2, 0.33 (37%) in r²SCAN+rVV10, 0.18 (21%) in optB88-vdW and 0.27 (30%) in RPBE. These are too few for a pass.", "A lower arrangement may exist. A fragment that is no step's reactant has seldom had such a start.", "Of 161 random states and tops on covered faces, a search twice as long from another seed found one lower by over 0.1 eV for 29 (18%), by 1.12 eV at most, and only a higher one for 25. It found one for 1 of the 2 that had none.", "In 14 random cases with no spin in the narrower cells, VASP's r²SCAN+rVV10 gave the saddles' heights over their two ends within 0.008 eV of this program's on average (1.0% of their mean size), and 0.04 eV at worst."], "search": "The learned potential PET-MAD relaxed 72 starts, and then 32 changes to the lowest. Some were set aside, as it broke up (1 start). Another learned potential relaxed the lowest again. DFT relaxed 5 of the proposed structures.", "reaction": "HCOOH(g) → HCOOH*", "its_energy_eV": {"covered": {"rev-vdW-DF2": -0.5, "r²SCAN+rVV10": -0.73, "optB88-vdW": -0.46, "RPBE": 1.0, "range": "1.73 eV, 257% of their mean size (0.27 eV without RPBE)", "signs": "differ, but only by RPBE's"}, "clean": {"rev-vdW-DF2": -1.69, "r²SCAN+rVV10": -1.93, "optB88-vdW": -1.72, "RPBE": -0.67}}, "rise_from_the_clean_face_eV": {"rev-vdW-DF2": 1.2, "r²SCAN+rVV10": 1.2, "optB88-vdW": 1.26, "RPBE": 1.67, "range": "0.47 eV, 35% of their mean size (0.06 eV without RPBE)", "signs": "agree"}, "in_rev-vdW-DF2": {"bonded": "O to 2 Mo; C to 3 Mo; O to 1 Mo", "bonded_on_the_clean_face": "O to 2 Mo; C to 1 Mo; O to 1 Mo", "bonds_to_the_slab_Å": {"O1–Mo(s)": [2.09, 2.17], "C2–Mo(s)": [2.31, 2.61, 2.62], "O4–Mo(s)": [2.21]}, "own_bonds_Å": {"O1–C2": 1.4, "C2–H3": 1.1, "C2–O4": 1.47, "O4–H5": 0.99}, "bader_charge_e": -0.94, "bader_charges_e": {"O1": -1.08, "C2": 0.59, "H3": 0.05, "O4": -1.06, "H5": 0.57}, "work_function_eV": {"the_layer_alone": 4.59, "with_it": 4.47}, "wavenumbers_cm-1": "200 253 326 340 384 494 564 629 800 928 1126 1198 1264 2907 3421", "to_the_nearest_spectators_Å": ["H5–Cl(l) 2.25", "O1–Cl(l) 2.84", "C2–Cl(l) 2.94"], "structure_Å": "O1 0.00 0.00 1.44; C2 -0.58 1.26 1.64; H3 -1.14 1.24 2.59; O4 0.53 2.22 1.80; H5 1.26 1.77 2.29; Mo(s) 1.48 -0.43 -0.09; Mo(s) -1.16 -0.47 -0.23; Mo(s) 0.74 2.22 -0.40; Mo(s) -1.94 2.06 -0.03; Cl(l) 3.09 0.61 1.67; Cl(l) 1.60 -2.32 1.74; Cl(l) -1.68 3.99 1.63"}, "run_times": ["a search for a fragment's layers with the learned potential PET-MAD (80 atoms): 1,005 s on 16 vCPUs (AMD EPYC).", "anneals by molecular dynamics, and relaxations with a learned potential, and not DFT (73 atoms): 76 s on one shared H100.", "relaxations with a learned potential, and not DFT, 2 runs (73 to 78 atoms): 2 s each on one shared H100.", "rev-vdW-DF2 relaxation of a slab in our DFT code, 10 runs (73 to 78 atoms): 45 to 461 s each on 16 vCPUs (AMD EPYC, Intel Xeon).", "rev-vdW-DF2 single point on a slab in our DFT code, with a search for lower electronic states, 4 runs (73 to 78 atoms): 20 to 979 s each on 16 vCPUs (AMD EPYC, Intel Xeon).", "a search for a fragment's poses with the learned potential PET-MAD (69 atoms): 295 s on 16 vCPUs (AMD EPYC).", "a search for a fragment's poses among spectators with the learned potential PET-MAD (78 atoms): 652 s on 16 vCPUs (Intel Xeon).", "r²SCAN+rVV10 single point on a slab in our DFT code, with a search for lower electronic states, 2 runs (73 to 78 atoms): 122 to 257 s each on 16 vCPUs (AMD EPYC).", "optB88-vdW single point on a slab in our DFT code, with a search for lower electronic states, 2 runs (73 to 78 atoms): 48 to 145 s each on 16 vCPUs (AMD EPYC, Intel Xeon).", "RPBE single point on a slab in our DFT code, with a search for lower electronic states, 2 runs (73 to 78 atoms): 36 to 134 s each on 16 vCPUs (AMD EPYC, Intel Xeon).", "rev-vdW-DF2 force constants of an adsorbate by finite differences in our DFT code (78 atoms): 494 s on 16 vCPUs (AMD EPYC)."]}